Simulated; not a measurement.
{"formula": "Hf2ZrPd", "space_group": "P4/mmm", "property": "electric field gradients and quadrupole couplings", "method": {"name": "r²SCAN", "program": "our DFT code", "known_error": "In our tests on 74 crystals, 83 quadrupole couplings of various elements lay typically 10% from the measured ones, and within 25% four times in five, though small ones can be far off."}, "notes": ["The gradients are for atoms at rest. Vzz is the tensor's principal value of largest size. A coupling is the size of eQVzz/h, for the isotope's tabulated quadrupole moment Q (Stone, IAEA, INDC(NDS)-0833, 2021).", "Spin–orbit coupling is left out, which can move the gradients at and beside Hf. In our tests it moved some heavy elements' by next to nothing, and Bi's in Bi₂Se₃ by over half.", "The gradient at Pd is what is left of large parts that cancel. In our repeats of gradients over 0.3 × 10²¹ V/m² that passed our other checks, our DFT code's and VASP's sizes differed by over a quarter at 3 of 36 sites of Pd and 12 of 55 of Pt."], "caution": "Some of these results are doubtful; see the notes after them.", "structure": {"cell": {"a": 3.27, "c": 7.551}, "sites": [["Hf", "2g", 0, 0, 0.2757], ["Zr", "1c", 0.5, 0.5, 0], ["Pd", "1d", 0.5, 0.5, 0.5]], "relaxed_in": "r²SCAN", "starting_structure": "a calculated one from the Alexandria database"}, "values": {"sites": {"Hf": {"Vzz_1e21_V_per_m2": 5.76, "asymmetry": 0.0, "Vzz_axis": "along c", "isotope": "177Hf", "quadrupole_coupling_size_MHz": 469, "highest_NQR_line_MHz": 101}, "Zr": {"Vzz_1e21_V_per_m2": 4.52, "asymmetry": 0.0, "isotope": "91Zr", "quadrupole_coupling_size_MHz": 19.3, "highest_NQR_line_MHz": 5.78}, "Pd": {"Vzz_1e21_V_per_m2": -4.9, "asymmetry": 0.0, "isotope": "105Pd", "quadrupole_coupling_size_MHz": 78.3, "highest_NQR_line_MHz": 23.5}}}, "ground_state": {"method": "r²SCAN", "program": "our DFT code", "energy_above_hull_meV_per_atom": 47, "magnetic_order": "none"}, "notes_on_the_results": {"notes": ["At Zr and Pd, a coarser mesh of k-points may change the gradient by up to a quarter, or by 0.04 × 10²¹ V/m² where it is small."]}, "run_times": {"this_property": ["Our DFT code, r²SCAN single point with electric field gradients (4 atoms, 12,500 k-points): 24 s on 16 vCPUs (AMD EPYC).", "Our DFT code, r²SCAN single point with electric field gradients (4 atoms, 4,732 k-points): 31 s on 4 vCPUs (AMD EPYC).", "Together these used 8.5 vCPU-minutes."]}}